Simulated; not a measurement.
{"material": "amorphous Al₅₉P₂₃Si₁₈ oxide", "family": "silicate glasses and oxynitrides", "design": {"base": "Al", "second": "Si", "second_percent": 18, "third": "P", "third_percent": 23, "fourth": null, "fourth_percent": 0, "nitrogen": 0}, "nominal_atomic_percent": {"Al": 20.92, "O": 64.54, "P": 8.16, "Si": 6.38}, "method": "One cell of this glass, which learned potentials quenched from the melt and DFT then relaxed. One cell's values scatter about the glass's. Springs kept the hot anions from pairing. So fast a quench leaves more disorder than a real glass has, and the composition may really crystallise or unmix. VASP then calculated the cells in r²SCAN+rVV10 at one k-point, without spin. A learned potential proposes how the ions follow a strain or a field, and directions in which it slides are pinned. That can leave one cell's modulus a fifth too high. The moduli are Voigt's averages, an upper bound. Neighbours are counted within 1.32 times the cation's usual distance to its three nearest anions, and their means are over the cations. The mean bond length averages each kind of bond's median. The formation energy is from the elements' crystals and molecules, with no correction. The electrons' responses are plain r²SCAN's. The spectrum is of independent electrons on a finer mesh, with the empty bands raised by HSE06's shift. Tauc's line is fitted where α is 30,000 to 200,000 per cm, and no gap is given where it ends well below the cells' lowest transitions. The index is at 633 nm, from ε∞ in a finite field, with that spectrum's dispersion.", "check_against_measurements": {"summary": "Against measurements on dense films and bulk glasses of oxides and oxynitrides, this method's mean error, and its root-mean-square error in a change, were: density 1% low and 5% (45 cases); Young's modulus 18% low and 21% (29 cases); index 1% high and 3% (34 cases); dielectric constant κ 3% low and 37% (76 cases); Tauc gap 13% low and 23% (31 cases, and 1 with no value). Over amorphous materials of all sorts, they were 1% high and 2% for 50 bond lengths, and 1% high and 13% for 53 coordination numbers. No formation energy or thermal conductivity was compared.", "properties": {"density": {"bar": "met", "least_change_taken_as_resolved": "12%"}, "Young's modulus": {"bar": "missed, with an error in a change of 21% (23% among films), against a bar of 11% and 64% for predicting no change", "least_change_taken_as_resolved": "26%"}, "refractive index": {"bar": "missed, with an error in a change of 4.1% among films, against a bar of 3.5% and 19% for predicting no change", "least_change_taken_as_resolved": "7%"}, "dielectric constant κ": {"bar": "missed, with an error in a change of 37% (45% among films), against a bar of 15% and 90% for predicting no change", "least_change_taken_as_resolved": "45%"}, "Tauc gap": {"bar": "missed, with an error in a change of 23%, against a bar of 9% and 39% for predicting no change", "least_change_taken_as_resolved": "26%"}, "mean bond length": {"bar": "missed, with an error in a change of 2.7% among films, against a bar of 2% and 22% for predicting no change", "least_change_taken_as_resolved": "4%"}, "mean coordination number": {"bar": "missed, with an error in a change of 13% (15% among films), against a bar of 10% and 69% for predicting no change", "least_change_taken_as_resolved": "17%"}}}, "atoms_in_the_cell": {"Al": 20, "O": 62, "P": 8, "Si": 6}, "density_g_per_cm3": 2.732, "youngs_modulus_gpa": 85.803, "mean_coordination": 4.235, "mean_bond_length_angstrom": 1.702, "formation_energy_ev_per_atom": -2.96, "static_dielectric_constant": 6.25, "refractive_index": 1.568, "tauc_gap_ev": 6.575, "bulk_modulus_gpa": 62.734, "shear_modulus_gpa": 33.726, "electronic_dielectric_constant": 2.428, "hse06_gap_between_levels_at_gamma_ev": 5.951, "failures": [], "structure_from_the_learned_potential": {"cubic_cell_side_angstrom": 10.584, "positions_angstrom": {"Al": [[2.194, 2.223, 1.644], [7.773, 7.157, 9.004], [3.247, 4.601, 3.652], [4.018, 4.159, 6.917], [9.706, 2.868, 8.013], [6.701, 4.527, 2.962], [4.234, 8.335, 5.486], [0.055, 10.05, 10.335], [3.226, 5.001, 0.843], [4.99, 8.563, 9.771], [5.38, 3.27, 4.75], [3.473, 9.942, 7.403], [1.477, 9.149, 1.828], [8.893, 6.778, 3.733], [0.454, 5.662, 9.465], [1.917, 3.388, 9.213], [3.218, 0.453, 10.287], [6.462, 9.608, 7.424], [7.47, 1.193, 3.64], [1.678, 2.517, 6.158]], "O": [[9.018, 8.223, 4.743], [10.114, 10.189, 8.722], [5.704, 7.353, 5.506], [4.022, 9.959, 9.157], [8.873, 3.948, 6.967], [5.005, 4.448, 3.382], [9.306, 6.195, 8.475], [6.95, 0.807, 0.087], [3.551, 3.524, 5.2], [0.537, 3.57, 5.267], [1.434, 6.749, 8.499], [0.452, 2.386, 1.769], [7.355, 5.804, 4.064], [5.183, 3.04, 7.729], [0.253, 1.731, 7.215], [3.2, 8.13, 7.022], [2.503, 2.121, 10.36], [6.415, 0.348, 2.469], [6.885, 2.893, 3.692], [10.529, 5.85, 6.148], [1.747, 10.332, 0.386], [1.858, 5.442, 4.443], [2.459, 3.334, 7.54], [3.257, 8.65, 1.902], [3.843, 1.112, 7.183], [10.313, 6.083, 0.391], [6.74, 5.812, 9.572], [0.097, 8.635, 0.806], [9.689, 0.51, 0.781], [1.371, 7.592, 2.856], [3.814, 7.322, 9.571], [3.598, 7.367, 4.152], [6.396, 8.344, 8.672], [0.21, 3.869, 8.973], [9.109, 1.446, 3.034], [8.541, 8.017, 10.26], [5.776, 9.258, 0.646], [5.766, 4.652, 5.866], [2.967, 1.237, 2.909], [5.714, 1.767, 5.629], [1.788, 10.265, 7.554], [2.101, 4.851, 10.156], [7.95, 10.542, 4.82], [6.677, 3.361, 10.062], [1.17, 10.216, 3.208], [5.032, 9.591, 6.472], [10.145, 10.051, 6.016], [8.028, 9.141, 6.839], [4.566, 0.84, 0.807], [8.654, 2.698, 0.96], [9.997, 5.383, 3.833], [8.637, 1.957, 8.985], [1.749, 1.172, 5.078], [7.797, 6.296, 6.549], [3.297, 9.886, 4.613], [2.777, 3.787, 2.099], [6.306, 0.762, 7.852], [7.017, 4.986, 1.329], [3.76, 5.703, 7.526], [8.779, 7.352, 2.169], [4.808, 4.74, 0.176], [3.329, 6.128, 2.177]], "P": [[8.774, 9.485, 5.554], [6.303, 4.774, 10.572], [9.677, 1.737, 1.671], [2.889, 7.47, 2.824], [0.464, 5.041, 4.889], [5.277, 1.64, 7.119], [2.333, 0.291, 3.981], [5.905, 0.137, 1.048]], "Si": [[9.538, 7.42, 0.782], [0.284, 0.061, 7.39], [6.533, 6.035, 5.539], [2.998, 6.942, 8.189], [7.755, 2.163, 10.253], [9.142, 5.508, 7.02]]}}, "structure_relaxed_by_dft": {"cubic_cell_side_angstrom": 10.579, "positions_angstrom": {"Al": [[2.187, 2.221, 1.642], [7.767, 7.142, 8.986], [3.248, 4.606, 3.644], [4.023, 4.156, 6.911], [9.7, 2.865, 7.997], [6.705, 4.534, 2.966], [4.228, 8.343, 5.471], [0.054, 10.04, 10.333], [3.223, 4.991, 0.841], [4.991, 8.558, 9.775], [5.377, 3.271, 4.743], [3.476, 9.936, 7.408], [1.468, 9.141, 1.829], [8.886, 6.781, 3.729], [0.45, 5.659, 9.458], [1.917, 3.386, 9.202], [3.216, 0.456, 10.284], [6.46, 9.602, 7.427], [7.472, 1.197, 3.646], [1.679, 2.521, 6.143]], "O": [[9.024, 8.214, 4.75], [10.115, 10.191, 8.719], [5.694, 7.352, 5.497], [4.022, 9.952, 9.162], [8.862, 3.94, 6.948], [5.009, 4.466, 3.387], [9.314, 6.183, 8.477], [6.954, 0.801, 0.094], [3.549, 3.522, 5.192], [0.532, 3.564, 5.25], [1.426, 6.759, 8.502], [0.449, 2.397, 1.765], [7.359, 5.802, 4.077], [5.18, 3.036, 7.733], [0.254, 1.732, 7.201], [3.2, 8.129, 7.016], [2.495, 2.12, 10.354], [6.411, 0.36, 2.471], [6.885, 2.897, 3.689], [10.527, 5.836, 6.148], [1.747, 10.326, 0.391], [1.857, 5.436, 4.445], [2.462, 3.326, 7.53], [3.244, 8.63, 1.894], [3.852, 1.105, 7.181], [10.305, 6.071, 0.393], [6.748, 5.794, 9.566], [0.096, 8.625, 0.805], [9.701, 0.513, 0.786], [1.359, 7.591, 2.868], [3.813, 7.32, 9.569], [3.59, 7.365, 4.145], [6.391, 8.336, 8.672], [0.211, 3.869, 8.95], [9.106, 1.447, 3.032], [8.538, 8.006, 10.239], [5.772, 9.258, 0.656], [5.755, 4.65, 5.872], [2.961, 1.223, 2.895], [5.718, 1.775, 5.633], [1.792, 10.262, 7.537], [2.099, 4.847, 10.147], [7.957, 10.529, 4.808], [6.657, 3.35, 10.072], [1.167, 10.206, 3.216], [5.032, 9.587, 6.473], [10.138, 10.046, 6.012], [8.019, 9.135, 6.828], [4.573, 0.85, 0.797], [8.651, 2.693, 0.958], [9.993, 5.389, 3.837], [8.633, 1.963, 8.976], [1.764, 1.174, 5.072], [7.782, 6.296, 6.575], [3.303, 9.884, 4.602], [2.79, 3.776, 2.098], [6.31, 0.763, 7.85], [7.01, 4.984, 1.331], [3.747, 5.696, 7.52], [8.762, 7.351, 2.164], [4.806, 4.753, 0.179], [3.298, 6.114, 2.181]], "P": [[8.773, 9.477, 5.55], [6.3, 4.769, 10.57], [9.675, 1.738, 1.672], [2.875, 7.459, 2.824], [0.463, 5.035, 4.885], [5.281, 1.639, 7.121], [2.332, 0.29, 3.976], [5.906, 0.142, 1.053]], "Si": [[9.528, 7.413, 0.778], [0.286, 0.065, 7.382], [6.526, 6.035, 5.545], [2.994, 6.944, 8.184], [7.747, 2.159, 10.246], [9.138, 5.501, 7.021]]}}, "run_times": ["melt and quench on the learned potential PET-MAD-S 1.6 (with VASP's single points, to correct its pressure), 6 runs (96 to 104 atoms): 4,772 to 5,291 s each on 4 vCPUs (Intel Xeon).", "r²SCAN+rVV10 relaxation in VASP, 6 runs (96 to 104 atoms): 235 to 337 s each on 16 vCPUs (AMD EPYC).", "r²SCAN response to a field in VASP, 4 runs (96 to 104 atoms): 905 to 1,667 s each on 16 vCPUs (AMD EPYC).", "r²SCAN+rVV10 force constants in VASP, 4 runs (96 to 104 atoms): 578 to 780 s each on 16 vCPUs (AMD EPYC).", "r²SCAN+rVV10 elastic constants in VASP, 6 runs (96 to 104 atoms): 615 to 1,275 s each on 16 vCPUs (AMD EPYC, Intel Xeon).", "HSE06 levels in VASP, 4 runs (96 to 104 atoms): 124 to 223 s each on 16 vCPUs (AMD EPYC).", "r²SCAN optical spectrum in VASP, 4 runs (96 to 104 atoms): 326 to 552 s each on 16 vCPUs (AMD EPYC).", "r²SCAN response to a field in VASP (again, by damped steps, as the Born charges had missed their sum rule) (96 atoms): 1,561 s on 16 vCPUs (AMD EPYC)."]}